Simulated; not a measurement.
{"formula": "BaGa2I4", "space_group": "C2/m", "property": "relaxed structure and formation energy", "method": {"name": "r²SCAN+rVV10", "program": "our DFT code"}, "notes": ["A learned potential took the relaxation's first steps, and DFT finished it. No distortion of lower symmetry was looked for, except any that an order of spins or orbitals brings, so the crystal may be unstable against one.", "The values with spin–orbit coupling rest on a further run, with no atom moved. All the others leave it out. In our tests on six compounds, our DFT code and VASP differed by 0.01 eV per atom on average in the coupling's effect on the formation energy.", "The hull is built from a list of measured and predicted phases of these elements, in the same method. Most of those were relaxed by a learned potential and then loosely by DFT, which in a few left the potential's cell as it was.", "A label such as I1 counts that element's sites, in the structure's order.", "The formation energy is relative to bcc Ba, α-Ga and solid I₂.", "Our list of phases has no other structure of this formula, so none was compared.", "The gap of a halide in r²SCAN+rVV10 is typically 25 to 35% too narrow, by our tests."], "structure": {"cell": {"a": 17.316, "b": 4.906, "c": 7.741, "beta": 115.2}, "sites": [["Ba", "2a", 0, 0, 0], ["Ga", "4i", 0.2671, 0, 0.2918], ["I", "4i", 0.1245, 0, 0.4843], ["I", "4i", 0.3667, 0, 0.0232]], "relaxed_in": "r²SCAN+rVV10", "before_relaxation": {"source": "a calculated one from the Alexandria database", "space_group": "C2/m", "cell": {"a": 17.889, "b": 4.961, "c": 8.223, "beta": 115.83}, "sites": [["Ba", "2a", 0, 0, 0], ["Ga", "4i", 0.2689, 0, 0.2927], ["I", "4i", 0.1332, 0, 0.461], ["I", "4i", 0.3674, 0, 0.0147]]}}, "values": {"formation_energy_eV_per_atom": -0.972, "energy_above_hull_meV_per_atom": 140, "cohesive_energy_eV_per_atom": 2.99, "band_gap_eV": 2.52, "gap_is_direct": false, "least_direct_gap_eV": 2.56, "density_g_per_cm3": 4.38, "volume_Å3_per_atom": 42.5, "magnetic_order": "none", "formation_energy_with_spin_orbit_eV_per_atom": -0.958, "band_gap_with_spin_orbit_eV": 2.46, "least_direct_gap_with_spin_orbit_eV": 2.48, "dimensions_of_bonding": 3, "is_polar": false, "nearest_neighbours_Å": {"Ga–I": 3.13, "Ba–I": 3.42}, "neighbours": {"Ba": "6 I (4 at 3.42 and 2 at 3.44 Å) [BaI₆ octahedron, angles 86 to 94°]", "Ga": "6 I at 3.13 to 3.54 Å [GaI₆ octahedron, uneven bonds, angles 84 to 103°]", "I1": "3 Ga (2 at 3.13 and 1 at 3.38 Å) and 1 Ba at 3.44 Å", "I2": "3 Ga (1 at 3.22 and 2 at 3.54 Å) and 2 Ba at 3.42 Å"}, "lowest_mixture_of_other_formulas": [{"formula": "GaI2", "space_group": "C2/m", "share_of_atoms": 0.429, "formation_energy_eV_per_atom": -0.499, "structure_is_by_analogy": true}, {"formula": "BaI2", "space_group": "Pnma", "share_of_atoms": 0.429, "formation_energy_eV_per_atom": -2.096, "structure_is_from": "the Materials Project"}, {"formula": "Ga", "share_of_atoms": 0.143}], "energy_above_that_mixture_meV_per_atom": 140}, "notes_on_the_results": {"notes": ["Through its 6 I, Ba shares faces with 2 Ga, edges with 2 Ba, and corners with 12 Ga. Through its 6 I, Ga shares a face with 1 Ba, edges with 6 Ga, and corners with 6 Ba.", "The GaI₂ in the mixture lies 15 meV per atom below a measured form, which is in space group R3c (COD 1537330).", "No moments survive from a start with parallel spins.", "The band gap is indirect, from a point near k = (0, 0.5, 0) to the zone-boundary point k = (1, 0, 0). The least direct gap lies at the zone-boundary point k = (1, 0, 0). Here k is in the reciprocal axes of the conventional cell."], "on_the_method": {"known_error": "On compounds with a large volume per atom in our tests, it missed measured formation enthalpies by 0.06 eV per atom and volumes by 1.7% on average. Its competing phases and elements may have used any of our builds. Put on one zero, their energies agreed within 0.13 meV per atom in nine of ten, but about one magnetic run in fifty ended in another state."}}, "run_times": {"relaxation_and_ground_state": ["The learned potential PET-MAD, first guess at the structure, which DFT may not use (7 atoms): 15 s on 4 vCPUs (AMD EPYC).", "Our DFT code, r²SCAN+rVV10 single point, 2 runs (7 atoms): 13 s (24 k-points) and 15 s (36 k-points, spin-polarised) on 4 vCPUs (Intel Xeon).", "Our DFT code, r²SCAN+rVV10 relaxation (7 atoms, 36 k-points, 10 steps): 33 s on 4 vCPUs (Intel Xeon).", "Our DFT code, r²SCAN+rVV10 relaxation (7 atoms, 135 k-points, 2 steps): 11 s on 16 vCPUs (Intel Xeon).", "Our DFT code, r²SCAN+rVV10 single point with band energies, 2 runs (7 atoms, 36 k-points): 16 s (bands at 23 k-points) and 29 s (bands at 62 k-points) on 4 vCPUs (Intel Xeon).", "Our DFT code, r²SCAN+rVV10+SOC single point with band energies (7 atoms, 24 k-points, bands at 12 k-points): 6 s on 16 vCPUs (Intel Xeon).", "Together these used 13 vCPU-minutes."]}}